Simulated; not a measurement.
{"formula": "Rb2Pu(BO3)2", "space_group": "R-3m", "property": "relaxed structure and formation energy", "method": {"name": "r²SCAN", "program": "dft", "known_error": "On compounds of Pa to Cm in our tests, with or without rVV10, it missed over 50 measured formation enthalpies by 0.07 to 0.08 eV per atom and 147 volumes by 2.2% on average."}, "notes": ["A learned potential took the relaxation's first steps, and DFT finished it. No distortion of lower symmetry was looked for, except any that an order of spins or orbitals brings, so the crystal may be unstable against one.", "The values with spin–orbit coupling rest on a further run, with no atom moved and the spins started along c. All the others leave it out. With Pa to Cm we haven't tested the coupling's effect on the formation energy against measurement, and it can differ much between functionals and between programs.", "The hull is built from a list of measured and predicted phases of these elements, in the same method. Most of those were relaxed by a learned potential and then loosely by DFT, which in a few left the potential's cell as it was.", "In our tests the cohesive energies of Th to Cm missed by up to 1 eV per atom.", "The density takes Pu's mass number as 244.", "Our list of phases has no other structure of this formula, so none was compared.", "A partly filled 5f shell has several states in r²SCAN, and a calculation can end in one that is up to 0.1 eV per atom above the lowest, with another gap and another ranking of the magnetic orders.", "The moments on plutonium are the spins alone, without the orbital moment, which opposes the spin and is usually as large or larger. The real moments on plutonium, and their order, may be quite different, or they may vanish.", "Plutonium has no stable isotope, so this crystal is radioactive.", "With spin–orbit coupling a gap in r²SCAN is usually too narrow, so it needn't be nearer the real one than the gap without.", "r²SCAN can choose the wrong magnetic order, or give one to a crystal that really has none."], "caution": "Some of these results are doubtful; see the notes after them.", "values": {"formation_energy_eV_per_atom": -2.724, "energy_above_hull_meV_per_atom": 28, "cohesive_energy_eV_per_atom": 5.83, "band_gap_eV": 1.07, "gap_is_direct": true, "least_direct_gap_eV": 1.07, "density_g_per_cm3": 5.37, "volume_Å3_per_atom": 14.97, "magnetic_order": "ferromagnetic", "kind_of_order_is_decided_in_this_method": false, "net_moment_μB_per_formula_unit": 4.0, "formation_energy_with_spin_orbit_eV_per_atom": -2.735, "band_gap_with_spin_orbit_eV": 0.93, "dimensions_of_bonding": 3, "is_polar": false, "nearest_neighbours_Å": {"B–O": 1.38, "Pu–O": 2.24, "Rb–O": 2.95}, "neighbours": {"Rb": "9 O (6 at 2.95 and 3 at 3.17 Å)", "Pu": "6 O at 2.24 Å [PuO₆ octahedron]", "B": "3 O at 1.38 Å", "O": "1 B at 1.38 Å, 1 Pu at 2.24 Å and 3 Rb (2 at 2.95 and 1 at 3.17 Å)"}, "shortest_distances_of_other_pairs_Å": {"Rb–B": 3.35, "Rb–Rb": 3.57, "Rb–Pu": 3.91}, "lowest_mixture_of_other_formulas": [{"formula": "RbBO2", "space_group": "R-3c", "share_of_atoms": 0.727, "formation_energy_eV_per_atom": -2.44, "structure_is_from": "the Materials Project"}, {"formula": "PuO2", "space_group": "Fm-3m", "share_of_atoms": 0.273, "formation_energy_eV_per_atom": -3.581, "structure_is_from": "the Materials Project"}], "energy_above_that_mixture_meV_per_atom": 28}, "structure": {"cell": {"a": 5.526, "c": 18.677}, "sites": [["Rb", "6c", 0, 0, 0.2095], ["Pu", "3a", 0, 0, 0], ["B", "6c", 0, 0, 0.4029], ["O", "18h", 0.1442, 0.8558, 0.5964]], "relaxed_in": "r²SCAN", "before_relaxation": {"source": "a calculated one from the Alexandria database", "space_group": "R-3m", "cell": {"a": 5.551, "c": 19.196}, "sites": [["Rb", "6c", 0, 0, 0.2104], ["Pu", "3a", 0, 0, 0], ["B", "6c", 0, 0, 0.4005], ["O", "18h", 0.1447, 0.8553, 0.5983]]}}, "notes_on_the_results": {"notes": ["Through its 6 O, Pu shares corners with 6 B. Through its 3 O, B shares corners with 3 Pu. That count leaves out Rb.", "The formation energy is relative to bcc Rb, distorted δ-Pu (not its usual form, antiferromagnetic in r²SCAN, unlike the real metal), α-rhombohedral B and O₂ molecules.", "The magnetic order is undecided, since an order that lay near or below parallel spins in rougher runs has no final run on this structure.", "A distortion to a lower symmetry strains the crystal by up to 0.4% and shifts atoms by up to 0.02 Å, which is averaged out in the structure that is given.", "The band gap is direct, at the zone-boundary point k = (0, 0, 1.5). Both edges of the gap belong to the majority spin. r²SCAN puts the filled 5f levels of plutonium too high and the empty ones too low, so the real gap may be much wider than r²SCAN's, as it was by 1.5 to 2 eV in our tests of three dioxides. Here k is in the reciprocal axes of the conventional cell."]}, "run_times": {"relaxation_and_ground_state": ["The learned potential PET-OMat, first guess at the structure, which DFT may not use (11 atoms): 8 s on 4 vCPUs (Intel Xeon).", "r²SCAN single point, 8 runs (spin-polarised): from 12 s (11 atoms, 4×4×4 k-mesh, light settings) to 53 s (22 atoms, 32 k-points, light settings) on 4 vCPUs (Intel Xeon), summing to 4.1 min.", "r²SCAN single point, 3 runs (spin-polarised): from 44 s (11 atoms, 245 k-points) to 75 s (22 atoms, 120 k-points) on 16 vCPUs (Intel Xeon), summing to 2.8 min.", "r²SCAN relaxation, 2 runs (spin-polarised): 57 s (11 atoms, 128 k-points, 9 steps) and 76 s (22 atoms, 36 k-points, 12 steps) on 16 vCPUs.", "r²SCAN single point with band energies, 3 runs (11 atoms, 245 k-points, spin-polarised): from 24 s (bands at 15 k-points) to 45 s (bands at 116 k-points) on 16 vCPUs (Intel Xeon), summing to 97 s.", "r²SCAN single point with band energies (11 atoms, 36 k-points, bands at 13 k-points, spin-polarised): 22 s on 4 vCPUs (Intel Xeon).", "r²SCAN+SOC single point with band energies, 2 runs (11 atoms, 36 k-points): 33 s (bands at 13 k-points) and 94 s (with a search for the band edges over many further k-points) on 16 vCPUs (Intel Xeon).", "Together these used 2.6 vCPU-hours."]}}